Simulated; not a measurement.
{"formula": "Ca4GaN", "space_group": "Cmcm", "property": "magnetic moments under pressure", "method": {"name": "r²SCAN+rVV10, from cells of slightly less and more volume with the shape and atoms relaxed, at 0 K", "program": "dft", "known_error": "In our tests of r²SCAN on three strongly magnetic metals, the net moment's fall with pressure was within 12% of the measured one in two of them, but three times too small in YFe₂, and in 29 crystals whose d ln m/d ln V was 1 or more, another meta-GGA found no magnetic order in half, and typically differed by a factor of two in the rest."}, "notes": ["Its molecules, chains or layers are only weakly bound to one another, so the modulus, and any slope per GPa, is rough.", "The remaining notes are on the crystal's structure and ground state.", "r²SCAN+rVV10 can give a metal moments that are too large, or that the real one lacks, and can choose the wrong order."], "caution": "Some of these results are doubtful; see the notes after them.", "values": {"log_moment_slope_with_log_volume": null, "hydrostatic_bulk_modulus_GPa": 30.7}, "structure": {"cell": {"a": 4.869, "b": 18.105, "c": 6.933}, "sites": [["Ca", "4a", 0, 0, 0], ["Ca", "4c", 0, 0.4149, 0.25], ["Ca", "8f", 0, 0.1788, 0.5033], ["Ga", "4c", 0, 0.6101, 0.25], ["N", "4c", 0, 0.9065, 0.25]], "relaxed_in": "r²SCAN+rVV10", "starting_structure": "a calculated one from the Alexandria database"}, "ground_state": {"method": "r²SCAN+rVV10", "program": "dft", "energy_above_hull_meV_per_atom": 31, "magnetic_order": "ferromagnetic", "kind_of_order_is_decided_in_this_method": false}, "notes_on_the_results": {"notes": ["With 2% less and more volume (steps of 0.02 in ln V), and the shape and atoms relaxed, in the same magnetic order, the pressure changes by +0.66 and −0.57 GPa, which is a bulk modulus of 30.7 GPa. Each 1% of volume changes a by 0.01%, b by 0.71% and c by 0.28%.", "The integral of the spin density's size, which is 0.14 μB per atom, changes by −0.16% when squeezed and by +1.37% when stretched. Those make no single slope, as where the spin state changes. The squeezed side alone gives a d ln m/d ln V of 0.08 and the stretched side 0.69, and neither counts as a result.", "Its elastic constants didn't settle whether the structure is mechanically stable, and these results are for it with its symmetry kept.", "The remaining notes are on the crystal's structure and ground state.", "The magnetic order is undecided, since no order with opposed spins was tried."]}, "run_times": {"this_property": ["r²SCAN+rVV10 relaxation in a fixed cell, 8 runs (12 atoms, 320 k-points, spin-polarised): from 33 s (1 step) to 97 s (5 steps) on 16 vCPUs (AMD EPYC), summing to 7.9 min."]}}